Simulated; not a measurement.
{"series": "On surfaces of AlF₃, AlCl(CH₃)₂ hands one CH₃ to a metal atom, and leaves with one of the surface's halogen atoms", "what_changes": "the face or the site", "about": "These values are gathered from the members' own records, and the series may have further members that aren't given here. A pair of members is compared in the methods that have both. The methods disagree on it if two put it in opposite orders, each by more than any stated margin, and it's otherwise too close to tell if one is within that margin. Signs are counted likewise. A percentage is null where the mean size is within the margin. Agreement between methods doesn't show that they're right.", "quantities": [{"quantity": "the barrier from the lowest earlier minimum on the surface to the saddle, in eV"}, {"quantity": "the largest rise on the whole way from the reactants to the products, any desorption included, in eV", "methods_and_checks": ["A model of a step in thermal atomic layer etching. Materials and reagents are varied systematically, so this pair needn't be a known or workable etch. A star marks what is bound to the surface. Each gas is the one written molecule, though some would condense or form dimers, as those of Al and Ga do strongly. Plane-wave PAW DFT on slabs in the DFT code, with no zero-point terms. A learned potential proposed the structures, r²SCAN+rVV10 converged them, and any other method is a single point on those. This sort missed our check against the temperatures at which chlorosilanes begin to exchange Cl for F on fluoride powders, which tests only an order. Over 14 cases, the path's highest point over the free reagent in r²SCAN+rVV10 put 16 of 22 like pairs (73%) in the measured order, where the mark was 75% and chance gives 50%. No other reagent or sort of surface was tested. Si(CH₃)₄, which doesn't react, lay above SiCl₄ on 5 of the 5 fluorides that have both values, where the mark was 5 of 6. No single step's measured barrier was found. RPBE has no dispersion term, so can put a state that dispersion binds, as it does a large adsorbed molecule, far too high. The methods' agreement is therefore also counted without it. A search with twice the effort and another seed led DFT to a highest saddle or a product over 0.1 eV lower in 8 of 28 repeated cases (by up to 1.19 eV), and to another sort of outcome in 3. On bare oxides alone, it found a lower one in 4 of 7. "], "members": [{"member": "amorphous AlF₃", "note": "F* + AlCl(CH₃)₂ → CH₃* + AlFCl(CH₃). Al goes to a terminal F of the same Al atom. The Al–F bond is already made at the path's start, and its forming may have a barrier. In r²SCAN+rVV10 this path's own products lie 0.7 eV above the saddle. No path was converged up to one of its minima, so a higher saddle may lie there. Its own record lists a doubt. It counts from the gas bound at another site.", "r²SCAN+rVV10": 2.06, "HSE06-D3(BJ)": 2.05, "rev-vdW-DF2": 1.72, "RPBE": 1.21, "ωB97M-V": 1.97}, {"member": "α-AlF₃(01-12) at its fivefold site", "note": "F* + AlCl(CH₃)₂ → CH₃* + AlFCl(CH₃). Al goes to a terminal F that isn't bonded to that Al atom. In r²SCAN+rVV10 this path's own products lie 2.6 eV above the saddle. In r²SCAN+rVV10 it is the leaving molecule's desorption (with any later settling of the surface), after the exchange, from the most strongly bound state that a separate search found, into which no path was calculated. Along the path alone it's 3.09 eV. ", "r²SCAN+rVV10": 3.19, "HSE06-D3(BJ)": 3.01, "rev-vdW-DF2": 2.69, "RPBE": 1.93, "ωB97M-V": 3.07}, {"member": "α-AlF₃(01-12) at its sixfold site", "note": "F* + AlCl(CH₃)₂ → CH₃* + AlFCl(CH₃). Al goes to a terminal F of the same Al atom. The Al–F bond is already made at the path's start, and its forming may have a barrier. In r²SCAN+rVV10 this path's own products lie 0.9 eV above the saddle. In r²SCAN+rVV10 another proposed path, which wasn't followed, has a saddle 1.2 eV lower. Its own record lists a doubt.", "r²SCAN+rVV10": 2.88, "HSE06-D3(BJ)": 2.73, "rev-vdW-DF2": 2.46, "RPBE": 1.53, "ωB97M-V": 2.79}, {"member": "α-AlF₃(01-12) with one added AlF₃ unit", "note": "F* + AlCl(CH₃)₂ → CH₃* + AlFCl(CH₃). Al goes to a terminal F of the same Al atom. The Al–F bond is already made at the path's start, and its forming may have a barrier. In r²SCAN+rVV10 this path's own products lie 0.2 eV above the saddle. No path was converged up to one of its minima, so a higher saddle may lie there. In r²SCAN+rVV10 it is the leaving molecule's desorption (with any later settling of the surface), after the exchange, from the most strongly bound state that a separate search found, into which no path was calculated. Along the path alone it's 2.12 eV. Its own record lists a doubt.", "r²SCAN+rVV10": 2.92, "HSE06-D3(BJ)": 2.77, "rev-vdW-DF2": 2.51, "RPBE": 1.64, "ωB97M-V": 2.82}, {"member": "α-AlF₃(11-20)", "note": "F* + AlCl(CH₃)₂ → CH₃* + AlFCl(CH₃). Al goes to a terminal F of the same Al atom. The Al–F bond is already made at the path's start, and its forming may have a barrier. In r²SCAN+rVV10 this path's own products lie 1.8 eV above the saddle. In r²SCAN+rVV10 it is the leaving molecule's desorption (with any later settling of the surface), after the exchange, from the most strongly bound state that a separate search found, into which no path was calculated. Along the path alone it's 2.47 eV.", "r²SCAN+rVV10": 3.06, "HSE06-D3(BJ)": 2.85, "rev-vdW-DF2": 2.56, "RPBE": 1.55, "ωB97M-V": 2.95}], "agreement": {"margin": 0.03, "all methods but RPBE": {"on_each_member's_sign": {"agree": 5, "disagree": 0}, "on_each_pair's_order": {"agree": 9, "disagree": 0, "too_close_to_tell": 1}}, "all methods": {"on_each_member's_sign": {"agree": 5, "disagree": 0}, "on_each_pair's_order": {"agree": 7, "disagree": 1, "too_close_to_tell": 2}}, "HSE06-D3(BJ) against r²SCAN+rVV10": {"on_each_member's_sign": {"agree": 5, "disagree": 0}, "on_each_pair's_order": {"agree": 10, "disagree": 0}, "mean_difference": -0.14, "mean_absolute_difference_as_percent_of_the_mean_size": 5.0, "mean_absolute_difference_in_changes_between_members_as_percent_of_their_mean_size": 17.6}, "rev-vdW-DF2 against r²SCAN+rVV10": {"on_each_member's_sign": {"agree": 5, "disagree": 0}, "on_each_pair's_order": {"agree": 10, "disagree": 0}, "mean_difference": -0.434, "mean_absolute_difference_as_percent_of_the_mean_size": 15.4, "mean_absolute_difference_in_changes_between_members_as_percent_of_their_mean_size": 16.8}, "ωB97M-V against r²SCAN+rVV10": {"on_each_member's_sign": {"agree": 5, "disagree": 0}, "on_each_pair's_order": {"agree": 9, "disagree": 0, "too_close_to_tell": 1}, "mean_difference": -0.102, "mean_absolute_difference_as_percent_of_the_mean_size": 3.6, "mean_absolute_difference_in_changes_between_members_as_percent_of_their_mean_size": 3.3}, "RPBE against r²SCAN+rVV10": {"on_each_member's_sign": {"agree": 5, "disagree": 0}, "on_each_pair's_order": {"agree": 8, "disagree": 1, "too_close_to_tell": 1}, "mean_difference": -1.25, "mean_absolute_difference_as_percent_of_the_mean_size": 44.3, "mean_absolute_difference_in_changes_between_members_as_percent_of_their_mean_size": 57.8}}}, {"quantity": "the saddle's energy from the gas, in eV"}, {"quantity": "the adsorption energy, in eV", "methods_and_checks": ["A model of a step in thermal atomic layer etching. Materials and reagents are varied systematically, so this pair needn't be a known or workable etch. A star marks what is bound to the surface. Each gas is the one written molecule, though some would condense or form dimers, as those of Al and Ga do strongly. Plane-wave PAW DFT on slabs in the DFT code, with no zero-point terms. A learned potential proposed the structures, r²SCAN+rVV10 converged them, and any other method is a single point on those. This sort missed our check against the temperatures at which chlorosilanes begin to exchange Cl for F on fluoride powders, which tests only an order. Over 14 cases, the path's highest point over the free reagent in r²SCAN+rVV10 put 16 of 22 like pairs (73%) in the measured order, where the mark was 75% and chance gives 50%. No other reagent or sort of surface was tested. Si(CH₃)₄, which doesn't react, lay above SiCl₄ on 5 of the 5 fluorides that have both values, where the mark was 5 of 6. No single step's measured barrier was found. RPBE has no dispersion term, so can put a state that dispersion binds, as it does a large adsorbed molecule, far too high. The methods' agreement is therefore also counted without it. A search with twice the effort and another seed led DFT to a highest saddle or a product over 0.1 eV lower in 8 of 28 repeated cases (by up to 1.19 eV), and to another sort of outcome in 3. On bare oxides alone, it found a lower one in 4 of 7. "], "members": [{"member": "amorphous AlF₃", "note": "F* + AlCl(CH₃)₂ → CH₃* + AlFCl(CH₃). The gas is bound as an adduct, by its Al to the surface's F. Its own record lists a doubt.", "r²SCAN+rVV10": -2.12, "HSE06-D3(BJ)": -2.13, "rev-vdW-DF2": -1.84, "RPBE": -1.05, "ωB97M-V": -2.07}, {"member": "α-AlF₃(01-12) at its fivefold site", "note": "F* + AlCl(CH₃)₂ → CH₃* + AlFCl(CH₃). The gas is bound as an adduct, by its Al to the surface's F.", "r²SCAN+rVV10": -2.2, "HSE06-D3(BJ)": -2.12, "rev-vdW-DF2": -1.89, "RPBE": -1.0, "ωB97M-V": -2.14}, {"member": "α-AlF₃(01-12) at its sixfold site", "note": "F* + AlCl(CH₃)₂ → CH₃* + AlFCl(CH₃). The gas is bound as an adduct, by its Al to the surface's F. Its own record lists a doubt.", "r²SCAN+rVV10": -2.23, "HSE06-D3(BJ)": -2.14, "rev-vdW-DF2": -1.92, "RPBE": -1.01, "ωB97M-V": -2.17}, {"member": "α-AlF₃(01-12) with one added AlF₃ unit", "note": "F* + AlCl(CH₃)₂ → CH₃* + AlFCl(CH₃). The gas is bound as an adduct, by its Al to the surface's F. Its own record lists a doubt.", "r²SCAN+rVV10": -2.27, "HSE06-D3(BJ)": -2.19, "rev-vdW-DF2": -1.96, "RPBE": -1.02, "ωB97M-V": -2.21}, {"member": "α-AlF₃(11-20)", "note": "F* + AlCl(CH₃)₂ → CH₃* + AlFCl(CH₃). The gas is bound as an adduct, by its Al to the surface's F.", "r²SCAN+rVV10": -2.4, "HSE06-D3(BJ)": -2.26, "rev-vdW-DF2": -2.0, "RPBE": -0.94, "ωB97M-V": -2.29}], "agreement": {"margin": 0.03, "all methods but RPBE": {"on_each_member's_sign": {"agree": 5, "disagree": 0}, "on_each_pair's_order": {"agree": 7, "disagree": 0, "too_close_to_tell": 3}}, "all methods": {"on_each_member's_sign": {"agree": 5, "disagree": 0}, "on_each_pair's_order": {"agree": 0, "disagree": 6, "too_close_to_tell": 4}}, "HSE06-D3(BJ) against r²SCAN+rVV10": {"on_each_member's_sign": {"agree": 5, "disagree": 0}, "on_each_pair's_order": {"agree": 7, "disagree": 0, "too_close_to_tell": 3}, "mean_difference": 0.076, "mean_absolute_difference_as_percent_of_the_mean_size": 3.6, "mean_absolute_difference_in_changes_between_members_as_percent_of_their_mean_size": 49.2}, "rev-vdW-DF2 against r²SCAN+rVV10": {"on_each_member's_sign": {"agree": 5, "disagree": 0}, "on_each_pair's_order": {"agree": 9, "disagree": 0, "too_close_to_tell": 1}, "mean_difference": 0.322, "mean_absolute_difference_as_percent_of_the_mean_size": 14.3, "mean_absolute_difference_in_changes_between_members_as_percent_of_their_mean_size": 38.1}, "ωB97M-V against r²SCAN+rVV10": {"on_each_member's_sign": {"agree": 5, "disagree": 0}, "on_each_pair's_order": {"agree": 9, "disagree": 0, "too_close_to_tell": 1}, "mean_difference": 0.068, "mean_absolute_difference_as_percent_of_the_mean_size": 3.0, "mean_absolute_difference_in_changes_between_members_as_percent_of_their_mean_size": 19.0}, "RPBE against r²SCAN+rVV10": {"on_each_member's_sign": {"agree": 5, "disagree": 0}, "on_each_pair's_order": {"agree": 0, "disagree": 6, "too_close_to_tell": 4}, "mean_difference": 1.24, "mean_absolute_difference_as_percent_of_the_mean_size": 55.3, "mean_absolute_difference_in_changes_between_members_as_percent_of_their_mean_size": 131.7}}}, {"quantity": "the reaction energy, in eV", "methods_and_checks": ["A model of a step in thermal atomic layer etching. Materials and reagents are varied systematically, so this pair needn't be a known or workable etch. A star marks what is bound to the surface. Each gas is the one written molecule, though some would condense or form dimers, as those of Al and Ga do strongly. Plane-wave PAW DFT on slabs in the DFT code, with no zero-point terms. A learned potential proposed the structures, r²SCAN+rVV10 converged them, and any other method is a single point on those. This sort missed our check against the temperatures at which chlorosilanes begin to exchange Cl for F on fluoride powders, which tests only an order. Over 14 cases, the path's highest point over the free reagent in r²SCAN+rVV10 put 16 of 22 like pairs (73%) in the measured order, where the mark was 75% and chance gives 50%. No other reagent or sort of surface was tested. Si(CH₃)₄, which doesn't react, lay above SiCl₄ on 5 of the 5 fluorides that have both values, where the mark was 5 of 6. No single step's measured barrier was found. RPBE has no dispersion term, so can put a state that dispersion binds, as it does a large adsorbed molecule, far too high. The methods' agreement is therefore also counted without it. A search with twice the effort and another seed led DFT to a highest saddle or a product over 0.1 eV lower in 8 of 28 repeated cases (by up to 1.19 eV), and to another sort of outcome in 3. On bare oxides alone, it found a lower one in 4 of 7. "], "members": [{"member": "amorphous AlF₃", "note": "F* + AlCl(CH₃)₂ → CH₃* + AlFCl(CH₃). Its own record lists a doubt.", "r²SCAN+rVV10": -0.06, "HSE06-D3(BJ)": -0.08, "rev-vdW-DF2": -0.12, "RPBE": -0.09, "ωB97M-V": -0.1}, {"member": "α-AlF₃(01-12) at its fivefold site", "note": "F* + AlCl(CH₃)₂ → CH₃* + AlFCl(CH₃).", "r²SCAN+rVV10": 0.89, "HSE06-D3(BJ)": 0.89, "rev-vdW-DF2": 0.8, "RPBE": 0.94, "ωB97M-V": 0.84}, {"member": "α-AlF₃(01-12) at its sixfold site", "note": "F* + AlCl(CH₃)₂ → CH₃* + AlFCl(CH₃). Its own record lists a doubt.", "r²SCAN+rVV10": 0.16, "HSE06-D3(BJ)": 0.13, "rev-vdW-DF2": 0.08, "RPBE": 0.16, "ωB97M-V": 0.11}, {"member": "α-AlF₃(01-12) with one added AlF₃ unit", "note": "F* + AlCl(CH₃)₂ → CH₃* + AlFCl(CH₃). Its own record lists a doubt.", "r²SCAN+rVV10": -0.15, "HSE06-D3(BJ)": -0.17, "rev-vdW-DF2": -0.21, "RPBE": -0.19, "ωB97M-V": -0.18}, {"member": "α-AlF₃(11-20)", "note": "F* + AlCl(CH₃)₂ → CH₃* + AlFCl(CH₃).", "r²SCAN+rVV10": -0.14, "HSE06-D3(BJ)": -0.16, "rev-vdW-DF2": -0.18, "RPBE": -0.05, "ωB97M-V": -0.17}], "agreement": {"margin": 0.03, "all methods but RPBE": {"on_each_member's_sign": {"agree": 5, "disagree": 0}, "on_each_pair's_order": {"agree": 9, "disagree": 0, "too_close_to_tell": 1}}, "all methods": {"on_each_member's_sign": {"agree": 5, "disagree": 0}, "on_each_pair's_order": {"agree": 8, "disagree": 1, "too_close_to_tell": 1}}, "HSE06-D3(BJ) against r²SCAN+rVV10": {"on_each_member's_sign": {"agree": 5, "disagree": 0}, "on_each_pair's_order": {"agree": 9, "disagree": 0, "too_close_to_tell": 1}, "mean_difference": -0.018, "mean_absolute_difference_as_percent_of_the_mean_size": 6.4, "mean_absolute_difference_in_changes_between_members_as_percent_of_their_mean_size": 2.5}, "rev-vdW-DF2 against r²SCAN+rVV10": {"on_each_member's_sign": {"agree": 5, "disagree": 0}, "on_each_pair's_order": {"agree": 9, "disagree": 0, "too_close_to_tell": 1}, "mean_difference": -0.066, "mean_absolute_difference_as_percent_of_the_mean_size": 23.6, "mean_absolute_difference_in_changes_between_members_as_percent_of_their_mean_size": 5.0}, "ωB97M-V against r²SCAN+rVV10": {"on_each_member's_sign": {"agree": 5, "disagree": 0}, "on_each_pair's_order": {"agree": 9, "disagree": 0, "too_close_to_tell": 1}, "mean_difference": -0.04, "mean_absolute_difference_as_percent_of_the_mean_size": 14.3, "mean_absolute_difference_in_changes_between_members_as_percent_of_their_mean_size": 2.5}, "RPBE against r²SCAN+rVV10": {"on_each_member's_sign": {"agree": 5, "disagree": 0}, "on_each_pair's_order": {"agree": 8, "disagree": 1, "too_close_to_tell": 1}, "mean_difference": 0.014, "mean_absolute_difference_as_percent_of_the_mean_size": 15.0, "mean_absolute_difference_in_changes_between_members_as_percent_of_their_mean_size": 14.3}}}]}